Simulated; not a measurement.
{"formula": "AuHfN", "space_group": "Pmmn", "property": "plasma frequency and Fermi velocity", "method": {"name": "r²SCAN", "program": "The DFT code and BoltzTraP2 26.3.1", "known_error": "In our tests on 28 metals, its plasma frequencies missed the measured ones by 13% in the median and were mostly too high, most of all in the magnets Fe and FeSn, at 1.7 and 2.6 times the measured."}, "notes": ["BoltzTraP2 interpolated the bands from 2340 irreducible k-points. The sums over the Fermi surface are at 300 K, without spin–orbit coupling. The plasma frequency is Drude's, unscreened. All electrons are taken to have one mean free path λ, which isn't calculated. Correlations that make electrons heavier are left out."], "structure": {"origin_choice": 2, "cell": {"a": 3.708, "b": 4.032, "c": 6.404}, "sites": [["Au", "2a", 0.25, 0.25, 0.0001], ["Hf", "2b", 0.25, 0.75, 0.636], ["N", "2a", 0.25, 0.25, 0.5226]], "relaxed_in": "r²SCAN", "starting_structure": "a calculated one from the Alexandria database"}, "values": {"plasma_frequency_eV": 4.12, "rms_fermi_velocity_1e5_m_per_s": 8.46, "resistivity_times_mean_free_path_1e-16_ohm_m2": 27.2, "lowest_plasma_frequency_eV": 2.14, "highest_plasma_frequency_eV": 4.91, "resistivity_times_mean_free_path_along_best_axis_1e-16_ohm_m2": 19.1, "resistivity_times_mean_free_path_along_worst_axis_1e-16_ohm_m2": 68.3}, "ground_state": {"method": "r²SCAN", "program": "dft", "energy_above_hull_meV_per_atom": 39, "magnetic_order": "none"}, "notes_on_the_results": {"notes": ["The plasma frequency is 4.91 eV along a, 4.70 along b and 2.14 along c, with a root mean square of 4.12. On their own k-mesh, these sums have 0.14 states per eV and atom at the Fermi level.", "The resistivity times λ is 19.1 × 10⁻¹⁶ Ω m² along a, 23.0 along b and 68.3 along c, with a harmonic mean of 27.2."]}, "run_times": {"this_property": ["r²SCAN single point with band energies, 4 runs (6 atoms, 448 k-points): from 15 s (bands at 135 k-points) to 24 s (bands at 320 k-points) on 4 vCPUs (AMD EPYC), summing to 81 s.", "r²SCAN single point with band energies, 4 runs (6 atoms, 448 k-points): from 10 s (bands at 360 k-points) to 15 s (bands at 1,170 k-points) on 16 vCPUs (AMD EPYC), summing to 47 s.", "BoltzTraP2, band interpolation and Boltzmann transport, 4 runs (6 atoms, 3 bands): from 6 s (135 irreducible k-points) to 32 s (2,340 irreducible k-points) on 4 vCPUs (AMD EPYC), summing to 55 s.", "Together these used 22 vCPU-minutes."]}}